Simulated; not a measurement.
{"material": "amorphous Sb₄₉Te₅₁", "family": "infrared chalcogenide glasses", "design": {"base": "Te", "second": "Sb", "second_percent": 49, "third": null, "third_percent": 0, "fourth": null, "fourth_percent": 0}, "nominal_atomic_percent": {"Sb": 49.0, "Te": 51.0}, "method": "One cell of this glass, which learned potentials quenched from the melt and DFT then relaxed. One cell's values scatter about the glass's. The melts were cooled under a load, which was chosen to bring six trial glasses near their measured densities. So fast a quench leaves more disorder than a real glass has, and the composition may really crystallise or unmix. VASP then calculated the cells in r²SCAN+rVV10 at one k-point, without spin. A cell counts as relaxed if no force is over 0.15 eV/Å. A learned potential proposes how the ions follow a strain or a field, and directions in which it slides are pinned. That can leave one cell's modulus a fifth too high. The moduli are Voigt's averages, an upper bound. Neighbours are counted within 0.4 Å of the sum of their covalent radii but not across four-membered rings, and their means are over the atoms. The mean bond length averages each kind of bond's median. The formation energy is from the elements' crystals and molecules, whose runs had their own cutoff and k-meshes, with no correction. The electrons' responses are plain r²SCAN's. The spectrum is of independent electrons on a finer mesh, with the empty bands raised by HSE06's shift. Tauc's line is fitted where α is 100,000 to 400,000 per cm. The index is at 1550 nm, from that spectrum alone. The index leaves out the defects' absorption, below the Tauc gap or under 0.25 eV in r²SCAN. A nearly gapless cell's index can be a fifth from the others'.", "check_against_measurements": {"summary": "Against measurements on chalcogenide films and glasses, this method's mean error, and its root-mean-square error in a change, were: density 3% low and 4% (32 cases, and 1 with no value); Young's modulus 14% low and 20% (32 cases); index 7% high and 11% (18 cases); dielectric constant κ 4% high and 24% (8 cases, and 2 with no value); Tauc gap 22% low and 29% (27 cases). Over amorphous materials of all sorts, they were 1% high and 2% for 50 bond lengths, and 1% high and 13% for 53 coordination numbers. Between like materials the Tauc gap did no better than predicting no change. There were too few cases to judge dielectric constant κ. No formation energy or thermal conductivity was compared.", "properties": {"density": {"bar": "met", "least_change_taken_as_resolved": "10%"}, "Young's modulus": {"bar": "missed, with an error in a change of 20%, against a bar of 13% and 44% for predicting no change", "least_change_taken_as_resolved": "22%"}, "refractive index": {"bar": "missed, with an error in a change of 11%, against a bar of 3.5% and 22% for predicting no change", "least_change_taken_as_resolved": "13%"}, "mean bond length": {"bar": "missed, with an error in a change of 2.7% among films, against a bar of 2% and 22% for predicting no change", "least_change_taken_as_resolved": "4%"}, "mean coordination number": {"bar": "missed, with an error in a change of 13% (15% among films), against a bar of 10% and 69% for predicting no change", "least_change_taken_as_resolved": "17%"}}, "failed": {"Tauc gap, between like materials": "an error in a change of 29%, against a bar of 9% and 24% for predicting no change"}}, "atoms_in_the_cell": {"Sb": 50, "Te": 52}, "density_g_per_cm3": 5.918, "youngs_modulus_gpa": 22.151, "mean_coordination": 2.608, "mean_bond_length_angstrom": 2.887, "formation_energy_ev_per_atom": 0.024, "bulk_modulus_gpa": 18.937, "shear_modulus_gpa": 8.487, "failures": [], "structure_from_the_learned_potential": {"cubic_cell_side_angstrom": 14.968, "positions_angstrom": {"Sb": [[7.573, 1.187, 14.959], [1.085, 8.103, 12.845], [6.322, 13.416, 7.72], [2.088, 3.562, 13.399], [7.502, 1.989, 12.13], [4.44, 1.195, 5.09], [13.676, 11.103, 0.522], [10.012, 9.319, 13.829], [13.622, 10.024, 6.743], [8.909, 8.465, 8.986], [11.502, 14.186, 10.048], [5.361, 8.778, 4.778], [8.03, 6.135, 7.413], [4.741, 3.272, 8.298], [1.109, 7.858, 2.657], [12.046, 12.433, 6.162], [7.796, 11.751, 2.412], [4.492, 10.522, 9.958], [1.774, 3.37, 2.588], [12.215, 5.376, 3.554], [4.878, 9.581, 0.273], [9.766, 5.593, 0.122], [13.3, 1.114, 2.671], [8.49, 5.651, 12.039], [7.039, 6.154, 1.667], [10.718, 3.583, 9.624], [4.278, 4.575, 11.787], [13.552, 0.611, 12.661], [13.039, 10.091, 9.569], [1.555, 13.372, 6.244], [10.257, 3.648, 2.292], [1.721, 7.646, 7.746], [0.101, 12.088, 10.154], [9.884, 13.586, 12.424], [12.603, 6.394, 7.87], [8.699, 13.515, 5.95], [8.367, 4.193, 4.44], [4.65, 13.975, 1.298], [12.682, 1.783, 6.991], [1.034, 3.937, 6.609], [7.099, 8.033, 11.19], [11.222, 7.494, 1.802], [5.391, 13.639, 12.237], [9.026, 10.946, 11.567], [13.528, 6.975, 0.168], [10.241, 14.133, 2.534], [4.565, 7.43, 10.015], [2.512, 0.34, 13.238], [6.208, 10.842, 12.361], [1.163, 12.248, 3.57]], "Te": [[7.396, 13.366, 14.65], [14.776, 6.584, 5.84], [13.155, 12.758, 12.601], [10.828, 11.341, 0.693], [1.72, 9.608, 0.53], [0.083, 1.557, 4.844], [2.703, 1.449, 7.374], [2.107, 5.063, 9.034], [0.121, 5.033, 12.186], [8.326, 7.053, 4.078], [6.351, 4.539, 13.718], [7.465, 14.617, 3.474], [3.748, 13.414, 9.875], [5.261, 6.726, 7.012], [0.764, 0.723, 10.909], [10.97, 1.218, 4.387], [3.064, 4.68, 4.742], [3.926, 7.522, 12.912], [1.729, 11.04, 7.832], [8.797, 10.852, 4.987], [4.478, 1.856, 10.734], [0.243, 0.574, 0.014], [3.118, 12.63, 14.302], [13.864, 14.004, 7.64], [6.705, 1.73, 6.788], [7.738, 9.141, 0.774], [4.655, 1.648, 0.221], [2.73, 5.231, 0.607], [4.515, 7.383, 2.37], [11.27, 8.375, 6.337], [10.361, 12.059, 8.525], [12.172, 5.007, 13.662], [13.096, 9.205, 13.306], [10.989, 4.394, 6.594], [14.093, 4.164, 1.756], [13.647, 3.059, 9.379], [2.5, 9.261, 4.862], [7.724, 14.437, 10.673], [4.59, 13.313, 5.474], [1.887, 10.717, 11.897], [10.784, 0.695, 0.281], [10.082, 1.068, 8.336], [10.851, 6.942, 10.435], [10.299, 2.473, 12.34], [13.408, 13.146, 3.136], [7.632, 4.269, 9.57], [4.991, 11.187, 2.728], [6.197, 3.603, 2.743], [14.77, 7.829, 9.946], [2.298, 14.753, 2.813], [6.328, 10.542, 7.762], [13.698, 9.446, 3.004]]}}, "structure_relaxed_by_dft": {"cubic_cell_side_angstrom": 15.283, "positions_angstrom": {"Sb": [[7.599, 1.625, 14.952], [1.201, 8.442, 13.46], [6.474, 13.805, 7.882], [2.163, 3.584, 13.716], [7.673, 2.193, 12.062], [4.658, 1.03, 5.184], [13.938, 11.112, 0.539], [10.446, 9.627, 14.056], [14.128, 10.226, 7.069], [8.954, 8.93, 9.24], [11.791, 14.632, 10.153], [5.085, 9.082, 5.001], [8.211, 6.645, 7.531], [4.894, 3.29, 8.451], [1.181, 8.113, 2.806], [12.451, 12.515, 6.359], [7.879, 11.924, 2.663], [5.009, 10.841, 10.451], [1.525, 3.604, 2.555], [11.471, 6.367, 3.794], [5.204, 9.576, 0.75], [9.919, 4.896, 0.365], [13.415, 0.881, 2.571], [8.848, 5.833, 12.005], [7.465, 6.05, 1.412], [11.075, 3.51, 9.538], [4.265, 4.693, 12.05], [13.844, 0.564, 12.972], [13.333, 10.197, 9.85], [1.51, 13.86, 6.271], [10.669, 3.725, 2.904], [1.455, 7.682, 8.024], [15.185, 12.341, 10.623], [10.119, 14.029, 12.487], [12.748, 6.483, 7.905], [8.834, 13.775, 6.046], [8.353, 4.171, 4.67], [4.812, 14.405, 1.304], [12.915, 1.676, 6.761], [1.091, 3.861, 6.736], [7.181, 8.258, 11.456], [11.337, 7.307, 1.052], [5.64, 13.918, 12.624], [9.437, 11.327, 11.789], [14.027, 6.492, 0.492], [10.017, 14.404, 2.0], [4.598, 7.869, 10.332], [2.523, 0.261, 13.43], [6.712, 11.166, 12.846], [1.362, 12.764, 3.49]], "Te": [[7.78, 14.045, 15.131], [14.996, 6.529, 6.045], [13.326, 13.038, 12.908], [11.108, 11.564, 0.754], [1.801, 9.857, 0.641], [15.207, 1.729, 4.926], [2.899, 1.478, 7.486], [2.288, 5.174, 9.148], [0.178, 4.868, 12.158], [8.573, 6.993, 4.01], [6.442, 4.686, 13.845], [7.533, 14.926, 3.767], [3.846, 13.491, 10.414], [5.399, 6.861, 7.005], [0.762, 0.528, 11.185], [11.28, 0.389, 4.394], [2.999, 4.713, 4.736], [3.963, 7.701, 13.155], [1.606, 11.616, 7.978], [8.709, 11.031, 5.218], [4.566, 1.973, 10.94], [0.295, 0.537, 15.222], [3.298, 12.935, 14.65], [14.16, 14.337, 7.636], [6.846, 1.618, 7.02], [8.031, 9.397, 1.178], [4.791, 1.745, 0.113], [2.526, 5.424, 0.564], [4.605, 7.493, 2.651], [11.539, 8.682, 6.647], [10.839, 12.344, 8.779], [13.231, 4.655, 13.782], [13.245, 9.336, 13.523], [11.303, 4.463, 6.462], [14.12, 4.601, 2.642], [13.927, 2.828, 9.24], [2.258, 9.571, 5.079], [7.839, 14.806, 10.879], [4.611, 13.507, 5.727], [1.837, 10.92, 12.141], [11.37, 0.889, 0.312], [10.213, 1.05, 8.418], [10.91, 7.364, 10.668], [10.521, 2.706, 12.326], [13.878, 13.324, 3.072], [7.884, 4.631, 9.588], [5.004, 11.532, 2.821], [6.4, 3.758, 2.712], [14.967, 7.875, 10.232], [2.469, 0.014, 2.83], [6.416, 10.852, 8.027], [13.884, 9.46, 2.955]]}}, "run_times": ["melt and quench on a learned NEP in LAMMPS, and an anneal on PET-MAD-S 1.6, 6 runs (98 to 102 atoms): 730 to 1,007 s each on 4 vCPUs (Intel Xeon).", "r²SCAN+rVV10 relaxation in VASP, 6 runs (98 to 102 atoms): 833 to 2,689 s each on 16 vCPUs (AMD EPYC).", "r²SCAN response to a field in VASP, 2 runs (98 to 102 atoms): 4,361 to 5,492 s each on 16 vCPUs (AMD EPYC, Intel Xeon).", "r²SCAN+rVV10 force constants in VASP, 2 runs (98 to 102 atoms): 529 to 730 s each on 16 vCPUs (Intel Xeon).", "r²SCAN+rVV10 elastic constants in VASP, 6 runs (98 to 102 atoms): 1,112 to 2,237 s each on 16 vCPUs (AMD EPYC, Intel Xeon).", "HSE06 levels in VASP, 4 runs (98 to 102 atoms): 227 to 250 s each on 16 vCPUs (AMD EPYC, Intel Xeon).", "r²SCAN optical spectrum in VASP, 4 runs (98 to 102 atoms): 512 to 1,030 s each on 16 vCPUs (AMD EPYC, Intel Xeon).", "r²SCAN response to a field in VASP, with no result, 2 runs: 115 to 117 s each on 16 vCPUs (AMD EPYC)."]}